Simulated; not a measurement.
{"formula": "Ba2CaIn2O6", "space_group": "I4/mmm", "property": "spin–orbit splittings at the band edges", "method": {"name": "r²SCAN with spin–orbit coupling", "program": "dft", "known_error": "In our tests on 11 semiconductors with no atom heavier than tellurium, r²SCAN's split-off energies were typically 5% under the measured ones (in Carrier and Wei, arXiv:cond-mat/0403409), while its gaps are usually too narrow, and its spin splittings have had only one test against measurement (Sakano et al., arXiv:1205.3005)."}, "notes": ["The bands, and so the gap, were made self-consistent with spin–orbit coupling, with no atom moved.", "The crystal has an inversion, which with time reversal keeps every level twofold, so no band's spins are split.", "Coordinates of k are in the reciprocal axes of the conventional cell.", "The remaining notes are on the crystal's structure and ground state.", "The gap of an oxide of Zn, Cd, In or tetravalent Sn in r²SCAN is often half the real one."], "values": {"r²SCAN_gap_without_the_coupling_eV": 1.52, "r²SCAN_gap_with_the_coupling_eV": 1.52, "valence_top_at": "near k = (0.5, 0.5, 0.08)", "conduction_bottom_at": "Γ", "valence_spin_splitting_meV": 0, "valence_spin_splitting_coefficient_α_eV_Å": 0, "conduction_spin_splitting_meV": 0, "conduction_spin_splitting_coefficient_α_eV_Å": 0}, "structure": {"cell": {"a": 4.124, "c": 20.668}, "sites": [["Ba", "4e", 0, 0, 0.1803], ["Ca", "2a", 0, 0, 0], ["In", "4e", 0, 0, 0.4074], ["O", "4e", 0, 0, 0.3054], ["O", "8g", 0, 0.5, 0.0725]], "relaxed_in": "r²SCAN", "starting_structure": "a calculated one from the Open Quantum Materials Database"}, "ground_state": {"method": "r²SCAN", "program": "dft", "energy_above_hull_meV_per_atom": 35, "magnetic_order": "none"}, "notes_on_the_results": {"notes": ["Without the coupling, neither edge is a threefold level that lies clear of the other bands, so no split-off energy is given."]}, "run_times": {"this_property": ["r²SCAN+SOC single point with band energies (11 atoms, 64 k-points, with a search for the band edges over many further k-points): 13 s on 16 vCPUs (AMD EPYC)."]}}